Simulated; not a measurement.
{"formula": "MnH10C8O12", "space_group": "P-1", "property": "relaxed structure and formation energy", "method": {"name": "r²SCAN+U+rVV10 (U = 1.7 eV on Mn)", "program": "dft", "known_error": "On molecular and organic crystals with hydrogen in our tests, none with a Hubbard U, it put 14 formation energies 0.1 eV per atom below their measured enthalpies, and made volumes 5% too small, on average. Its competing phases and elements may have used one too. Put on one zero, their energies agreed within 0.13 meV per atom in nine of ten, but about one magnetic run in fifty ended in another state."}, "notes": ["The hull is built from a list of measured and predicted phases of these elements, in the same method. Most of those were relaxed by a learned potential and then loosely by DFT, which in a few left the potential's cell as it was.", "The energies of the metals with a U, and of O₂, F₂ and Cl₂, each have a shift that is fitted to measured formation enthalpies.", "The formation energy leaves out zero-point energy, which matters with so much hydrogen.", "A label such as H1 counts that element's sites, in the structure's order.", "The formation energy is relative to Mn's fitted energy, H₂ molecules, graphite and O₂'s fitted energy.", "Our list of phases has no other structure of this formula, so none was compared.", "In our tests on oxides of divalent Mn or Ni, the gap in r²SCAN with a U was mostly too narrow, by up to 1.8 eV.", "r²SCAN+U+rVV10 can choose the wrong magnetic order, or give one to a crystal that really has none."], "caution": "Some of these results are doubtful; see the notes after them.", "structure": {"cell": {"a": 5.072, "b": 7.317, "c": 8.834, "alpha": 65.34, "beta": 76.58, "gamma": 75.24}, "sites": [["Mn", "1a", 0, 0, 0], ["H", "1b", 0, 0, 0.5], ["H", "1g", 0, 0.5, 0.5], ["H", "2i", 0.088, 0.3886, 0.8602], ["H", "2i", 0.1834, 0.2996, 0.0369], ["H", "2i", 0.2402, 0.823, 0.2842], ["H", "2i", 0.4692, 0.7747, 0.1441], ["C", "2i", 0.3285, 0.3148, 0.2833], ["C", "2i", 0.3692, 0.3325, 0.4359], ["C", "2i", 0.3654, 0.7984, 0.5661], ["C", "2i", 0.4, 0.822, 0.7159], ["O", "2i", 0.1421, 0.3764, 0.1953], ["O", "2i", 0.1934, 0.2664, 0.9373], ["O", "2i", 0.1828, 0.8744, 0.4678], ["O", "2i", 0.2276, 0.4157, 0.5356], ["O", "2i", 0.2698, 0.9246, 0.7995], ["O", "2i", 0.2689, 0.7992, 0.1801]], "relaxed_in": "r²SCAN+U+rVV10 (U = 1.7 eV on Mn)", "before_relaxation": {"source": "a measured one from the Crystallography Open Database", "space_group": "P-1", "cell": {"a": 5.194, "b": 7.454, "c": 8.901, "alpha": 67.07, "beta": 77.26, "gamma": 74.46}, "sites": [["Mn", "1a", 0, 0, 0], ["H", "1b", 0, 0, 0.5], ["H", "1g", 0, 0.5, 0.5], ["H", "2i", 0.089, 0.377, 0.859], ["H", "2i", 0.17, 0.303, 0.027], ["H", "2i", 0.247, 0.831, 0.279], ["H", "2i", 0.463, 0.785, 0.138], ["C", "2i", 0.3331, 0.3138, 0.282], ["C", "2i", 0.3703, 0.3283, 0.4351], ["C", "2i", 0.3697, 0.7998, 0.5676], ["C", "2i", 0.3984, 0.8201, 0.7182], ["O", "2i", 0.1514, 0.3777, 0.1938], ["O", "2i", 0.1833, 0.2615, 0.9362], ["O", "2i", 0.1905, 0.8745, 0.4688], ["O", "2i", 0.2298, 0.4112, 0.5352], ["O", "2i", 0.2644, 0.9161, 0.8052], ["O", "2i", 0.2743, 0.8161, 0.1743]]}}, "values": {"formation_energy_eV_per_atom": -0.9, "energy_above_hull_meV_per_atom": 197, "band_gap_eV": 2.73, "gap_is_direct": false, "least_direct_gap_eV": 2.89, "density_g_per_cm3": 2.06, "volume_Å3_per_atom": 9.2, "magnetic_order": "ferromagnetic", "kind_of_order_is_decided_in_this_method": false, "net_moment_μB_per_formula_unit": 5.0, "dimensions_of_bonding": 2, "is_polar": false, "nearest_neighbours_Å": {"H–O": 0.98, "C–O": 1.24, "Mn–O": 2.14}, "neighbours": {"Mn": "6 O (2 at 2.14, 2 at 2.15 and 2 at 2.21 Å) [MnO₆ octahedron, angles 87 to 93°]", "H1 and H2": "2 O at 1.20 to 1.21 Å (180° apart)", "H3 and H5": "1 O at 0.98 Å, facing 1 O at 1.76 Å (O–H···O 155 to 178°)", "H4 and H6": "1 O at 0.99 Å, facing 1 O at 1.67 to 1.70 Å (O–H···O 174°)", "C1, C2, C3 and C4": "1 O at 1.24 to 1.28 Å and 2 C at 1.44 to 1.48 Å", "O1": "1 C at 1.24 Å", "O2 and O6": "2 H at 0.98 to 0.99 Å (104 to 107° apart) and 1 Mn at 2.14 to 2.21 Å", "O3 and O4": "1 H at 1.20 to 1.21 Å and 1 C at 1.26 to 1.28 Å", "O5": "1 C at 1.24 Å and 1 Mn at 2.15 Å (C–O–Mn 160°)"}, "lowest_mixture_of_other_formulas": [{"formula": "H2O", "space_group": "R-3", "share_of_atoms": 0.484, "formation_energy_eV_per_atom": -1.085, "structure_is_from": "the Materials Project"}, {"formula": "CO2", "space_group": "Pa-3", "share_of_atoms": 0.194, "formation_energy_eV_per_atom": -1.419, "structure_is_from": "the Materials Project"}, {"formula": "MnCO3", "space_group": "R-3c", "share_of_atoms": 0.161, "formation_energy_eV_per_atom": -1.842, "structure_is_from": "the Materials Project"}, {"formula": "C", "share_of_atoms": 0.161}], "energy_above_that_mixture_meV_per_atom": 197}, "measured": ["Measured at 298 K: a = 5.194 Å, b = 7.454 Å, c = 8.901 Å, α = 67.07°, β = 77.26° and γ = 74.46° (Lee et al., Acta Crystallographica B, 1996; COD 2101642). The relaxed volume is 5.9% smaller. In the measured cell, the relaxed fractional coordinates put every atom within 0.13 Å of its measured place.", "Measured: volume 9.78 Å³/atom (298 K, diffraction)."], "notes_on_the_results": {"notes": ["DFT reaches this structure both by itself and after a learned potential has taken the relaxation's first steps. No distortion of lower symmetry was looked for, except any that an order of spins or orbitals brings, so the crystal may be unstable against one.", "Another state ties with parallel spins, which are shown by convention.", "The lowest orders that were compared lie within 1 meV per magnetic atom of each other, so in this method the crystal would order only below about 10 K, if at all, unless other pairs of spins couple more strongly.", "Its volume ends 6% smaller than in the measured structure from which it began. The calculation leaves out thermal and zero-point expansion.", "The strongest bonds, judged by their lengths, form layers, and the shortest contact between those is H–O at 1.67 Å. Between atoms other than H it is O–O at 2.66 Å.", "The magnetic order is undecided, since the lowest states are too close to rank with confidence.", "The gap depends on the order: in r²SCAN+U+rVV10 and on the same k-points, another state, with opposed spins and no net moment, has a gap that is 0.07 eV wider.", "Occupations of the d shells' natural orbitals, out of 1 for each spin, with U = 1.7 eV on Mn: Mn, majority 1.00 × 3, 0.99 × 2 and minority 0.09, 0.07, 0.02 × 3.", "The band gap runs from the top of the valence bands at the zone-boundary point k = (0, 0.5, 0.5) in the majority spin to the bottom of the conduction bands at the zone-boundary point k = (0.5, 0, 0.5) in the other. The least direct gap within one spin lies at the zone-boundary point k = (0.5, 0, 0.5). Here k is in the reciprocal axes of the conventional cell."]}, "run_times": {"relaxation_and_ground_state": ["The learned potential PET-OMat, first guess at the structure, which DFT may not use (31 atoms): 12 s on 4 vCPUs (Intel Xeon).", "r²SCAN+U+rVV10 single point, 14 runs (spin-polarised): from 9 s (31 atoms, 48 k-points, light settings) to 17 s (62 atoms, 24 k-points, light settings) on 16 vCPUs (AMD EPYC), summing to 2.9 min.", "r²SCAN+U+rVV10 relaxation, 6 runs (spin-polarised): from 13 s (31 atoms, 45 k-points, 2 steps) to 51 s (62 atoms, 80 k-points, 2 steps) on 16 vCPUs, summing to 3.0 min.", "r²SCAN+U+rVV10 single point with band energies, 2 runs (31 atoms, 160 k-points, spin-polarised): 31 s (bands at 36 k-points) and 49 s (bands at 101 k-points) on 16 vCPUs (AMD EPYC).", "Together these used 1.9 vCPU-hours."]}}